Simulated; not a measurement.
{"formula": "Ba2Pd6P3", "space_group": "P-62m", "property": "plasma frequency and Fermi velocity", "method": {"name": "r²SCAN", "program": "The DFT code and BoltzTraP2 26.3.1", "known_error": "In our tests on 28 metals, its plasma frequencies missed the measured ones by 13% in the median and were mostly too high, most of all in the magnets Fe and FeSn, at 1.7 and 2.6 times the measured."}, "notes": ["BoltzTraP2 interpolated the bands from 96 irreducible k-points. The sums over the Fermi surface are at 300 K, without spin–orbit coupling. The plasma frequency is Drude's, unscreened. All electrons are taken to have one mean free path λ, which isn't calculated. Correlations that make electrons heavier are left out."], "structure": {"cell": {"a": 7.581, "c": 4.37}, "sites": [["Ba", "2c", "1/3", "2/3", 0], ["Pd", "3f", 0.2057, 0, 0], ["Pd", "3g", 0.719, 0, 0.5], ["P", "3g", 0.3425, 0, 0.5]], "relaxed_in": "r²SCAN", "starting_structure": "a calculated one from the Alexandria database"}, "values": {"plasma_frequency_eV": 2.38, "rms_fermi_velocity_1e5_m_per_s": 4.18, "resistivity_times_mean_free_path_1e-16_ohm_m2": 38.0, "lowest_plasma_frequency_eV": 2.23, "highest_plasma_frequency_eV": 2.64, "resistivity_times_mean_free_path_along_best_axis_1e-16_ohm_m2": 27.2, "resistivity_times_mean_free_path_along_worst_axis_1e-16_ohm_m2": 47.3}, "ground_state": {"method": "r²SCAN", "program": "dft", "energy_above_hull_meV_per_atom": 80, "magnetic_order": "none"}, "notes_on_the_results": {"notes": ["The plasma frequency is 2.23 eV in the ab plane and 2.64 along c, with a root mean square of 2.38. On their own k-mesh, these sums have 0.24 states per eV and atom at the Fermi level.", "The resistivity times λ is 47.3 × 10⁻¹⁶ Ω m² in the ab plane and 27.2 along c, with a harmonic mean of 38.0."]}, "run_times": {"this_property": ["r²SCAN single point with band energies (11 atoms, 243 k-points, bands at 42 k-points): 42 s on 4 vCPUs (Intel Xeon).", "r²SCAN single point with band energies, 2 runs (11 atoms, 243 k-points): 14 s (bands at 96 k-points) and 26 s (bands at 320 k-points) on 16 vCPUs (AMD EPYC).", "BoltzTraP2, band interpolation and Boltzmann transport, 2 runs (11 atoms, 5 bands): 2 s (96 irreducible k-points) and 3 s (42 irreducible k-points) on 4 vCPUs (AMD EPYC).", "Together these used 14 vCPU-minutes."]}}